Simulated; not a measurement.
{"formula": "NbFe4In", "space_group": "F-43m", "property": "optical response and colour of a metal", "method": {"name": "r²SCAN", "program": "dft", "known_error": "In our tests on 21 metals, its reflectance near 633 nm missed the measured one by 4 percentage points in the median, but by 19 to 28 in copper, TiN and AuAl₂, and in an earlier test by 38 in VN."}, "notes": ["The spectrum is that of independent particles, without local fields or spin–orbit coupling. The free electrons' damping isn't calculated, but taken as 0.1 eV. The transitions between bands are smeared by 0.1 eV, and their lifetimes, which would smooth peaks and dips, are left out.", "A reflectance is a flat surface's at normal incidence, and the colour is that of its mirror reflection in daylight. They and ε are means over polarisations. The film is free-standing and has that mean ε, and the sunlight is AM1.5G. The sphere is far smaller than the wavelength, and a value for a range is a mean over photon energy.", "These are the figures of the magnetic order that is given, and can change much with that order. The plasma energy and colour can be far off if the moments are false.", "The lowest plasmon is taken as the first energy at which ε₁ rises through zero with an ε₂ under 2, or under 5 if that zero is sharp. The strongest peak of energy loss can lie far higher. Over 8 eV ε₁ often grazes zero, so the plasmon can be many eV wide, and another zero could have counted. Its energy hasn't been tested against measurement.", "The remaining notes are on the crystal's structure and ground state.", "r²SCAN puts the magnetic metals Cr, Fe and Co too low in energy beside many of their compounds, so one that has been made can seem unstable, most of all where that element is among its competing phases.", "r²SCAN can give a metal moments that are too large, or that the real one lacks, and can choose the wrong order."], "structure": {"cell": {"a": 6.946}, "sites": [["Nb", "4a", 0, 0, 0], ["Fe", "16e", 0.6252, 0.6252, 0.6252], ["In", "4c", 0.25, 0.25, 0.25]], "relaxed_in": "r²SCAN", "starting_structure": "a calculated one from the Alexandria database"}, "values": {"unscreened_plasma_energy_of_free_electrons_eV": 2.49, "lowest_plasmon_eV": 15.75, "interband_onset_eV": null, "reflectance_percent": {"450 nm": 53, "550 nm": 55, "633 nm": 55, "650 nm": 55}, "permittivity_at_633_nm": {"ε1": 2.9, "ε2": 25}, "interband_ε2": {"0.5 eV": 88, "0.75 eV": 58, "1 eV": 40, "1.25 eV": 34, "1.5 eV": 35, "2 eV": 25, "3 eV": 17, "5 eV": 8.6}, "colour_CIELAB": {"L*": 79, "a*": -1, "b*": 2, "C*": 2}, "sunlight_absorbed_by_an_opaque_piece_percent": 41, "daylight_through_a_10_nm_film_percent": 19, "absorption_of_a_small_sphere_in_water_um2_per_um3": {"400 to 700 nm": 12, "700 to 1350 nm": 4.3}, "mean_interband_ε2_from_800_to_2500_nm": 47}, "ground_state": {"method": "r²SCAN", "program": "dft", "energy_above_hull_meV_per_atom": 25, "magnetic_order": "ferrimagnetic"}, "notes_on_the_results": {"notes": ["The mean ε₁ first rises through zero at 0.34 eV, but with an ε₂ of 125 that is too damped to count as a plasmon. The lowest zero that is sharp, or has little loss, is the plasmon at 15.75 eV.", "Up to 8 eV, the mean ε₂ of the transitions between bands has a local peak of 5.7 at 7.2 eV. It is already over 1 at 0.3 eV, the lowest energy that is looked at, so no onset is given. A clear window, in which it stays under 1 just above the plasmon, is looked for only where the plasmon lies under 5 eV.", "The absorption of a small sphere of it in water has no strong, clear peak between 0.5 and 5 eV, but rises to 62 μm² per μm³ by 5 eV. The sphere's plasmon needs ε₁ near −3.5 and a small ε₂."]}, "run_times": {"this_property": ["r²SCAN single point with independent-particle optics (6 atoms, 1,024 k-points, 103 bands, k·p interpolation between the k-points, spin-polarised): 85 s on 4 vCPUs (AMD EPYC)."]}}